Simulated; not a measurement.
{"formula": "AlWO4", "space_group": "C2/m", "property": "Seebeck coefficient against doping and temperature", "of": {"carriers": "holes"}, "method": {"name": "Boltzmann equation at a constant relaxation time, on HSE06's bands with spin–orbit coupling, as our own script fitted them to its levels and r²SCAN's", "program": "The DFT code and BoltzTraP2 26.3.1", "known_error": "In our only tests with gaps over 1 eV in r²SCAN, on three oxides and TiCoSb, whose gaps reach 2.2 eV, it fell short of all 14 measured coefficients, typically by a third."}, "notes": ["BoltzTraP2 interpolated the bands from 209 k-points that symmetry leaves distinct, and misses further points near the edges by about 1 meV.", "Each mass is that of one parabolic band with as many holes and the same conductivity or Seebeck coefficient.", "The values without an axis are for grains of all orientations side by side. In so low a symmetry the axes are the conductivity's principal ones, which are found anew at each doping and temperature.", "While one sign of carrier conducts, the coefficient depends on how the relaxation time changes with energy, and not on its length. The second set of values has scattering in proportion to the density of states, which in doped crystals missed measurements by more, nearly always falling short, and sometimes had the wrong sign.", "Doping only moves the Fermi level in the static crystal's bands, which is crude at 10²¹ per cm³. Phonon drag and polarons are left out, and whether the crystal can be so doped or so heated isn't calculated.", "The remaining notes are on the crystal's structure and ground state.", "In our tests on oxides, the gap in r²SCAN with a U missed measured ones by 0.5 eV on average, and was about as often too wide as too narrow."], "caution": "Some of these results are doubtful; see the notes after them.", "structure": {"cell": {"a": 9.114, "b": 5.726, "c": 4.562, "beta": 92.34}, "sites": [["Al", "4i", 0.2393, 0, 0.5108], ["W", "4g", 0, 0.2721, 0], ["O", "4i", 0.0973, 0, 0.8007], ["O", "4i", 0.385, 0, 0.2221], ["O", "8j", 0.1506, 0.2544, 0.3027]], "relaxed_in": "r²SCAN+U (U = 3 eV on W)", "starting_structure": "a measured one from the Crystallography Open Database"}, "values": {"net_doping_per_cm3": [1e+18, 1e+19, 1e+20, 1e+21], "seebeck_coefficient_microvolt_per_K": {"300 K": [816, 618, 419, 219], "600 K": [836, 637, 439, 236], "900 K": [840, 642, 443, 240]}, "seebeck_coefficient_with_scattering_by_density_of_states_microvolt_per_K": {"300 K": [809, 611, 412, 216], "600 K": [853, 654, 456, 256], "900 K": [863, 665, 466, 265]}, "seebeck_coefficient_by_axis_microvolt_per_K": {"best conducting": {"300 K": [805, 607, 408, 208], "600 K": [833, 634, 436, 234], "900 K": [840, 641, 442, 240]}, "second": {"300 K": [828, 630, 431, 228], "600 K": [836, 637, 438, 235], "900 K": [837, 639, 440, 237]}, "third": {"300 K": [826, 627, 429, 230], "600 K": [848, 650, 451, 250], "900 K": [851, 653, 454, 252]}}, "conductivity_over_relaxation_time_1e18_per_ohm_m_s": {"300 K": [0.0026, 0.026, 0.25, 2.4], "600 K": [0.0017, 0.017, 0.17, 1.6], "900 K": [0.0012, 0.012, 0.12, 1.2]}, "conductivity_over_relaxation_time_by_axis_1e18_per_ohm_m_s": {"best conducting": {"300 K": [0.0038, 0.038, 0.38, 3.5], "600 K": [0.0024, 0.024, 0.24, 2.2], "900 K": [0.0017, 0.017, 0.17, 1.6]}, "second": {"300 K": [0.0031, 0.031, 0.31, 3.0], "600 K": [0.0021, 0.021, 0.21, 2.0], "900 K": [0.0015, 0.015, 0.15, 1.5]}, "third": {"300 K": [0.00078, 0.0078, 0.078, 0.76], "600 K": [0.00057, 0.0057, 0.057, 0.55], "900 K": [0.00044, 0.0044, 0.044, 0.42]}}, "fermi_level_below_the_valence_band_top_eV": {"300 K": [-0.2, -0.14, -0.08, -0.02], "600 K": [-0.44, -0.32, -0.2, -0.08], "900 K": [-0.68, -0.51, -0.33, -0.14]}, "conductivity_mass_in_electron_masses": {"300 K": [11, 11, 11, 12], "600 K": [17, 17, 17, 18], "900 K": [23, 23, 23, 24]}, "seebeck_mass_in_electron_masses": {"300 K": [12, 12, 12, 11], "600 K": [7.1, 7.1, 7.0, 6.5], "900 K": [4.9, 4.9, 4.8, 4.5]}, "highest_power_factor_over_relaxation_time_1e10_W_per_m_K2_s": {"300 K": 12, "600 K": 9.0, "900 K": 6.8}, "doping_at_that_power_factor_per_cm3": {"300 K": 1e+21, "600 K": 1e+21, "900 K": 1e+21}, "seebeck_coefficient_at_that_power_factor_microvolt_per_K": {"300 K": 219, "600 K": 236, "900 K": 240}, "gap_of_these_bands_eV": 2.3}, "ground_state": {"method": "r²SCAN+U", "program": "dft", "energy_above_hull_meV_per_atom": 0, "magnetic_order": "none"}, "notes_on_the_results": {"notes": ["The holes are so heavy that they may hop rather than move in bands, which the calculation assumes.", "The bands are r²SCAN's, corrected by a fit to HSE06's own levels at 60 k-points. Near the edges the fit misses a point that is left out of it by about 1 meV, on average.", "The bands have a gap of 2.30 eV, against a gap of 1.38 eV in r²SCAN with spin–orbit coupling.", "Within 0.3 eV of their top, the valence bands have maxima at a point near k = (0.68, 0.13, −0.29) (2 valleys). Here k is in the reciprocal axes of the conventional cell. Valleys with a barrier of under 15 meV between them count as one.", "The highest power factor is sought among the dopings of 10¹⁷ to 10²¹ per cm³ that give the coefficient the carriers' own sign, and leave the Fermi level within 0.5 eV of the gap. At 300, 600 and 900 K it is still rising at one of those limits.", "The remaining notes are on the crystal's structure and ground state.", "Two compounds that might be among its lowest competing phases, W₈O₂₁ (from the Materials Project, space group Pbam, with 116 atoms in its primitive cell) and W₂₅O₇₃ (from the Materials Project, space group P2/c, with 196 atoms in its primitive cell), went uncalculated, so the energy above the hull may be too low."]}, "run_times": {"this_property": ["r²SCAN single point, 2 runs (12 atoms): 3 s (80 k-points) and 8 s (320 k-points) on 4 vCPUs (AMD EPYC).", "r²SCAN single point with band energies, 3 runs (12 atoms, 80 k-points): from 4 s (bands at 9 k-points) to 10 s (bands at 119 k-points) on 4 vCPUs (AMD EPYC), summing to 20 s.", "r²SCAN+SOC single point with band energies, 4 runs (12 atoms, 80 k-points): from 12 s (bands at 4 k-points) to 64 s (bands at 154 k-points) on 16 vCPUs (Intel Xeon), summing to 2.3 min.", "Gaussian-process model of a hybrid's correction to the bands, 3 runs: 2 s each on 4 vCPUs (AMD EPYC), summing to 6 s.", "HSE06+SOC single point with band energies, 2 runs (12 atoms, 36 k-points, light settings): 3.8 min (bands at 20 k-points) and 7.5 min (bands at 26 k-points) on 16 vCPUs.", "BoltzTraP2, band interpolation and Boltzmann transport (12 atoms, 4 bands, 209 irreducible k-points): 5 s on 4 vCPUs (AMD EPYC).", "BoltzTraP2, band interpolation and search for valleys (12 atoms, 4 bands, 209 irreducible k-points): 2 s on 4 vCPUs (AMD EPYC).", "Together these used 3.7 vCPU-hours."]}}